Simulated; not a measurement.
{"formula": "Ba2Ca2Rh", "space_group": "C2/m", "property": "electric field gradients and quadrupole couplings", "method": {"name": "r²SCAN+rVV10", "program": "dft", "known_error": "These runs use the DFT code's usual PAW data, as the ground state did."}, "notes": ["The gradients are for atoms at rest. Vzz is the tensor's principal value of largest size. A coupling is the size of eQVzz/h, for the isotope's tabulated quadrupole moment Q (Stone, IAEA, INDC(NDS)-0833, 2021). A site's number counts its element's sites in the structure's order.", "The gradients are those of the magnetic state, whose order, uneven filling of the orbitals or slight distortion can give a site a gradient or an asymmetry that the structure's symmetry forbids. Where it makes a site's atoms differ, the largest is given. An NQR line leaves out the hyperfine field of that order, which would split it."], "caution": "Some of these results are doubtful; see the notes after them.", "values": {"sites": {"Ba1": {"Vzz_1e21_V_per_m2": -1.68, "asymmetry": 0.71, "Vzz_axis": "at 73° to its shortest bond (to Rh)", "isotope": "137Ba", "quadrupole_coupling_size_MHz": 9.57, "highest_NQR_line_MHz": 5.17}, "Ba2": {"Vzz_1e21_V_per_m2": 5.25, "asymmetry": 0.6, "Vzz_axis": "at 61° to its shortest bond (to Rh)", "isotope": "137Ba", "quadrupole_coupling_size_MHz": 30.0, "highest_NQR_line_MHz": 15.9}, "Ca1": {"Vzz_1e21_V_per_m2": -2.21, "asymmetry": 0.21, "isotope": "43Ca", "quadrupole_coupling_size_MHz": 2.18, "highest_NQR_line_MHz": 0.464}, "Ca2": {"Vzz_1e21_V_per_m2": -2.07, "asymmetry": 0.65, "isotope": "43Ca", "quadrupole_coupling_size_MHz": 2.04, "highest_NQR_line_MHz": 0.418}, "Rh": {"Vzz_1e21_V_per_m2": -4.22, "asymmetry": 0.53}}}, "structure": {"cell": {"a": 27.108, "b": 4.44, "c": 7.032, "beta": 94.01}, "sites": [["Ba", "4i", 0.0531, 0, 0.2787], ["Ba", "4i", 0.3161, 0, 0.5581], ["Ca", "4i", 0.1887, 0, -0.0684], ["Ca", "4i", 0.4206, 0, 0.2221], ["Rh", "4i", 0.1237, 0, 0.6034]], "relaxed_in": "r²SCAN+rVV10", "starting_structure": "a calculated one from the Alexandria database"}, "ground_state": {"method": "r²SCAN+rVV10", "program": "dft", "energy_above_hull_meV_per_atom": 44, "magnetic_order": "ferromagnetic", "kind_of_order_is_decided_in_this_method": false}, "notes_on_the_results": {"notes": ["At Ca1, Ca2 and Rh, a coarser mesh of k-points may change the gradient by up to a quarter, or by 0.04 × 10²¹ V/m² where it is small.", "The remaining notes are on the crystal's structure and ground state.", "The crystal's relaxation moved far from the starting structure.", "The magnetic order is undecided, since no order with opposed spins was tried. DFT often gives a metal weak moments that the real one lacks, so this one's may not be real."]}, "run_times": {"this_property": ["r²SCAN+rVV10 single point with electric field gradients (10 atoms, 1,120 k-points, spin-polarised): 8.4 min on 16 vCPUs (Intel Xeon).", "r²SCAN+rVV10 single point with electric field gradients on a coarser k-mesh as a check (10 atoms, 512 k-points, spin-polarised): 3.5 min on 16 vCPUs (Intel Xeon).", "Together these used 3.2 vCPU-hours."]}}